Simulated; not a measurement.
{"formula": "Rb2FeBr4", "space_group": "P-1", "property": "altermagnetism and spin splitting", "method": {"name": "r²SCAN+U+rVV10 (U = 2.5 eV on Fe)", "program": "dft", "known_error": "Its classing of a given order agreed with a second analysis for all 137 antiferromagnets in our tests, so it is as sure as the calculated order and structure."}, "notes": ["The remaining notes are on the crystal's structure and ground state.", "In our tests on five chlorides and bromides, the gap in r²SCAN with a U was up to 1.5 eV too narrow.", "r²SCAN+U+rVV10 can choose the wrong magnetic order, or give one to a crystal that really has none.", "With a U, an order of the d orbitals can distort a crystal far more than it really does."], "structure": {"cell": {"a": 7.102, "b": 7.474, "c": 9.741, "alpha": 89.46, "beta": 69.56, "gamma": 89.68}, "sites": [["Rb", "2i", 0.1952, 0.2448, 0.4629], ["Rb", "2i", 0.2992, 0.2526, 0.9147], ["Fe", "2i", 0.2059, 0.7478, 0.7153], ["Br", "2i", 0.0219, 0.9939, 0.2185], ["Br", "2i", 0.0234, 0.5079, 0.2247], ["Br", "2i", 0.3687, 0.7484, 0.4458], ["Br", "2i", 0.4211, 0.7537, 0.8623]], "relaxed_in": "r²SCAN+U+rVV10 (U = 2.5 eV on Fe)", "starting_structure": "a calculated one from the Alexandria database"}, "values": {"is_altermagnet": false, "largest_spin_moment_within_a_sphere_μB": 3.53}, "ground_state": {"method": "r²SCAN+U+rVV10", "program": "dft", "energy_above_hull_meV_per_atom": 11, "magnetic_order": "antiferromagnetic"}, "notes_on_the_results": {"notes": ["In the calculated order, spins are parallel out to 6.05 Å, and opposed in all of the Fe–Fe pairs at 6.07 Å and in none at 6.44 Å. The real crystal's pattern can be another.", "It isn't an altermagnet, since a translation takes one spin's atoms to the other's, which makes the two spins' bands the same at every k-point. None of the orders that were searched is one.", "The remaining notes are on the crystal's structure and ground state.", "The crystal's relaxation began in space group P2_1/m with 14 atoms in the primitive cell, and didn't keep that symmetry."]}}